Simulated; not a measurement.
{"series": "Reduction of M(V) with 2 × chloride, at a net charge of 0, to M(IV), with a proton for each electron", "what_changes": "the element M", "about": "These values are gathered from the members' own records, and the series may have further members that aren't given here. A pair of members is compared in the methods that have both. The methods disagree on it if two put it in opposite orders, each by more than any stated margin, and it's otherwise too close to tell if one is within that margin. Signs are counted likewise. A percentage is null where the mean size is within the margin. Agreement between methods doesn't show that they're right.", "quantities": [{"quantity": "standard potential against the hydrogen electrode, in V, with 12 outer waters", "methods_and_checks": ["Single points in def2-TZVPD and SMD water, with any CCSD(T) in a local approximation (DLPNO) and near its basis limit, on B3LYP-D4's structures and vibrations of the lowest forms that a learned potential proposed, at 25 °C. Any CCSD(T) has ωB97M-V's outer waters. All methods share their arrangements, which scatter by about 6 kJ/mol a solute, so small differences between members may be chance. Against 76 potentials that were measured, or follow from measured constants, ωB97M-V's values with 12 outer waters were 0.20 V off on average (34% of their mean size), with a mean error of +0.12. The other methods' average misses were: PBE0-D3(BJ) 0.19, r²SCAN-D4 0.31, CCSD(T) 0.08 (on 12). Between like-charged cases that differ only in the ion or the ligand, the 104 changes were off by 35% of their measured mean size, and 96% of the 83 of 0.2 V or more had the right sign. Within one oxidation state, the 46 changes were off by 14% of their measured mean size, and 100% of the 35 of 0.2 V or more had the right sign. The check of ωB97M-V, whose marks were 0.3 V, 50% and 85%, was passed."], "members": [{"member": "V", "note": "[VOCl₂(OH)(H₂O)₂] + H⁺ + e⁻ ⇌ [VOCl₂(H₂O)₃]. Its record lists a doubt.", "ωB97M-V": 1.53, "PBE0-D3(BJ)": 1.35, "r²SCAN-D4": 0.75}, {"member": "Mo", "note": "[MoOCl₂(OH)(H₂O)₂] + H⁺ + e⁻ ⇌ [MoOCl₂(H₂O)₃].", "ωB97M-V": 0.23, "PBE0-D3(BJ)": -0.07, "r²SCAN-D4": -0.47}, {"member": "W", "note": "[WOCl₂(OH)(H₂O)₂] + H⁺ + e⁻ ⇌ [WCl₂(OH)₂(H₂O)₂].", "ωB97M-V": -0.46, "PBE0-D3(BJ)": -0.57, "r²SCAN-D4": -0.76}], "agreement": {"margin": 0.05, "all methods": {"on_each_member's_sign": {"agree": 2, "disagree": 1}, "on_each_pair's_order": {"agree": 3, "disagree": 0}}, "PBE0-D3(BJ) against ωB97M-V": {"on_each_member's_sign": {"agree": 2, "disagree": 1}, "on_each_pair's_order": {"agree": 3, "disagree": 0}, "mean_difference": -0.197, "mean_absolute_difference_as_percent_of_the_mean_size": 26.6, "mean_absolute_difference_in_changes_between_members_as_percent_of_their_mean_size": 9.5}, "r²SCAN-D4 against ωB97M-V": {"on_each_member's_sign": {"agree": 2, "disagree": 1}, "on_each_pair's_order": {"agree": 3, "disagree": 0}, "mean_difference": -0.593, "mean_absolute_difference_as_percent_of_the_mean_size": 80.2, "mean_absolute_difference_in_changes_between_members_as_percent_of_their_mean_size": 24.1}}}, {"quantity": "standard potential against the hydrogen electrode, in V, with no outer waters", "methods_and_checks": ["Single points in def2-TZVPD and SMD water, with any CCSD(T) in a local approximation (DLPNO) and near its basis limit, on B3LYP-D4's structures and vibrations of the lowest forms that a learned potential proposed, at 25 °C. Each species' form was chosen by ωB97M-V, allowing for outer waters, and so needn't be its lowest without them, or in another method. Against 76 potentials that were measured, or follow from measured constants, ωB97M-V's values with no outer waters were 0.47 V off on average (83% of their mean size), with a mean error of +0.43. The other methods' average misses were: PBE0-D3(BJ) 0.36, r²SCAN-D4 0.27, LC-ωPBE-D3(BJ) 0.44, CCSD(T) 0.29 (on 12). Between like-charged cases that differ only in the ion or the ligand, the 104 changes were off by 29% of their measured mean size, and 99% of the 83 of 0.2 V or more had the right sign. Within one oxidation state, the 46 changes were off by 18% of their measured mean size, and 100% of the 35 of 0.2 V or more had the right sign. The check of ωB97M-V, whose marks were 0.3 V, 50% and 85%, was missed."], "members": [{"member": "V", "note": "[VOCl₂(OH)(H₂O)₂] + H⁺ + e⁻ ⇌ [VOCl₂(H₂O)₃]. Its record lists a doubt.", "ωB97M-V": 1.5, "PBE0-D3(BJ)": 1.3, "r²SCAN-D4": 0.71, "LC-ωPBE-D3(BJ)": 1.53}, {"member": "Mo", "note": "[MoOCl₂(OH)(H₂O)₂] + H⁺ + e⁻ ⇌ [MoOCl₂(H₂O)₃].", "ωB97M-V": 0.09, "PBE0-D3(BJ)": -0.22, "r²SCAN-D4": -0.63, "LC-ωPBE-D3(BJ)": -0.05}, {"member": "W", "note": "[WOCl₂(OH)(H₂O)₂] + H⁺ + e⁻ ⇌ [WCl₂(OH)₂(H₂O)₂].", "ωB97M-V": -0.46, "PBE0-D3(BJ)": -0.51, "r²SCAN-D4": -0.72, "LC-ωPBE-D3(BJ)": -0.39}], "agreement": {"margin": 0.05, "all methods": {"on_each_member's_sign": {"agree": 2, "disagree": 1}, "on_each_pair's_order": {"agree": 3, "disagree": 0}}, "PBE0-D3(BJ) against ωB97M-V": {"on_each_member's_sign": {"agree": 2, "disagree": 1}, "on_each_pair's_order": {"agree": 3, "disagree": 0}, "mean_difference": -0.187, "mean_absolute_difference_as_percent_of_the_mean_size": 27.3, "mean_absolute_difference_in_changes_between_members_as_percent_of_their_mean_size": 13.3}, "r²SCAN-D4 against ωB97M-V": {"on_each_member's_sign": {"agree": 2, "disagree": 1}, "on_each_pair's_order": {"agree": 3, "disagree": 0}, "mean_difference": -0.59, "mean_absolute_difference_as_percent_of_the_mean_size": 86.3, "mean_absolute_difference_in_changes_between_members_as_percent_of_their_mean_size": 27.0}, "LC-ωPBE-D3(BJ) against ωB97M-V": {"on_each_member's_sign": {"agree": 2, "disagree": 0, "too_close_to_tell": 1}, "on_each_pair's_order": {"agree": 3, "disagree": 0}, "mean_difference": -0.0133, "mean_absolute_difference_as_percent_of_the_mean_size": 11.7, "mean_absolute_difference_in_changes_between_members_as_percent_of_their_mean_size": 10.7}}}]}